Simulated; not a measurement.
{"formula": "Ta3W", "space_group": "Fm-3m", "property": "lattice thermal conductivity", "of": {"temperature_K": 300}, "method": {"name": "the phonons' Boltzmann equation with three-phonon, four-phonon and isotope scattering but none by electrons, and wave-like tunnelling between branches, on forces from r²SCAN", "program": "The DFT code, phono3py 4.13 and FourPhonon 1.3, with our own scripts for the force constants", "known_error": "In our test on six metals, against the lattice's part in published calculations that have the electrons' scattering, three came within 15% and three were about 2 to 4 times too high, and four carbides and nitrides that we checked for their high values were 4 to 9 times too high."}, "notes": ["The conductivity is the ordered model's. Scattering by disorder is left out, so the disordered alloy's may be several times lower, above all where it mixes unlike masses.", "The conductivity is a mean over directions, for the perfect lattice as it is at 0 K, whether or not that survives to this temperature.", "The force constants were fitted to the forces in 72 randomly displaced supercells, without the long-range forces of Born charges, which need a gap.", "In r²SCAN the crystal has no gap, or one of under 0.1 eV. Heat that electrons carry, which is most of a good metal's, is left out, and so is their scattering of phonons. In our test, InAs, InSb and black phosphorus, whose calculated gaps are under 0.1 eV, came within 13% of their measured conductivities. Cu, TiC and θ-TaN came within 15% of the lattice's part in published calculations that have that scattering, but W was 4 times as high. Al was about 2 to 3.5 times as high as published even without it. TiN, HfN, TaC and NbC, which were checked for their high values, were 4 to 9 times as high as published lattice parts.", "The strongest bonds set the cubic forces' share, which says little of a loosely held atom.", "The carriers' medians are weighted by the heat that each mode carries, and that of the free path needn't be the product of the other two. These medians follow whichever modes still carry the heat, so more scattering can raise them.", "Branches are counted from the lowest at each wavevector.", "The phonons' mesh has 3,375 wavevectors, and a listed mode's share of the heat is that of all its equivalent wavevectors together. The modes nearest Γ also stand for the longer waves that the mesh misses, so their shares, and those of the lowest frequencies, depend on the mesh.", "The grains' walls are taken to scatter every phonon.", "The heat capacity and the diffusivity too are the vibrations' alone.", "The supercells' electrons are smeared by 0.2 eV, which weakens any anomaly that comes from the Fermi surface.", "Wavevectors q are in the reciprocal axes of the conventional cell.", "The values leave out spin–orbit coupling."], "caution": "Some of these results are doubtful; see the notes after them.", "structure": {"cell": {"a": 6.526}, "sites": [["Ta", "4a", 0, 0, 0], ["Ta", "8c", 0.25, 0.25, 0.25], ["W", "4b", 0.5, 0.5, 0.5]], "relaxed_in": "r²SCAN", "starting_structure": "an ordered model of a disordered alloy, made by putting other elements into a structure from the Materials Project or the Crystallography Open Database and relaxing it with the learned potential PET-OMat"}, "values": {"conductivity_W_per_m_K": 64, "isotopically_pure_conductivity_W_per_m_K": 68, "conductivity_in_100_nm_grains_W_per_m_K": 33, "lattice_thermal_diffusivity_mm2_per_s": 28, "isochoric_heat_capacity_MJ_per_m3_K": 2.3, "heat_carriers": {"median_free_path_nm": 84, "median_speed_km_per_s": 2.0, "median_lifetime_ps": 35, "percent_of_heat_capacity_that_carries_half_the_heat": 17}, "frequency_below_which_heat_is_carried_cm-1": {"50%": 112, "90%": 151}, "percent_of_heat_by_frequency_cm-1": {"0 to 40": 7, "40 to 60": 6, "60 to 80": 12, "80 to 100": 16, "100 to 120": 15, "120 to 140": 22, "140 to 160": 19, "over 160": 4}, "percent_of_heat_by_branch": {"1": 16, "2": 16, "3": 20, "4": 5, "5": 8, "6": 9, "7 to 12": 26}, "modes_that_carry_the_most_heat": [{"branch": 3, "at": "q = (1/15, 1/15, 1/15)", "equivalent_wavevectors": 8, "frequency_cm-1": 26, "speed_km_per_s": 4.4, "lifetime_ps": 210, "percent_of_heat": 1.5}, {"branch": 3, "at": "q = (2/15, 0, 0)", "equivalent_wavevectors": 6, "frequency_cm-1": 30, "speed_km_per_s": 4.3, "lifetime_ps": 220, "percent_of_heat": 1.2}, {"branch": 3, "at": "q = (1/5, 1/15, 1/15)", "equivalent_wavevectors": 24, "frequency_cm-1": 49, "speed_km_per_s": 4.1, "lifetime_ps": 74, "percent_of_heat": 1.1}, {"branch": 3, "at": "q = (1/3, 1/5, 1/15)", "equivalent_wavevectors": 48, "frequency_cm-1": 82, "speed_km_per_s": 3.5, "lifetime_ps": 40, "percent_of_heat": 0.9}, {"branch": 3, "at": "q = (2/15, 2/15, 0)", "equivalent_wavevectors": 12, "frequency_cm-1": 42, "speed_km_per_s": 4.2, "lifetime_ps": 100, "percent_of_heat": 0.8}, {"branch": 3, "at": "q = (7/15, 1/5, 1/15)", "equivalent_wavevectors": 48, "frequency_cm-1": 104, "speed_km_per_s": 3.2, "lifetime_ps": 40, "percent_of_heat": 0.8}, {"branch": 3, "at": "q = (1/5, 1/5, 1/15)", "equivalent_wavevectors": 24, "frequency_cm-1": 63, "speed_km_per_s": 3.8, "lifetime_ps": 57, "percent_of_heat": 0.7}, {"branch": 3, "at": "q = (4/15, 2/15, 0)", "equivalent_wavevectors": 24, "frequency_cm-1": 65, "speed_km_per_s": 3.9, "lifetime_ps": 50, "percent_of_heat": 0.6}], "heat_capacity_weighted_anharmonic_linewidth_percent_of_frequency": 0.16, "cubic_forces_at_classical_thermal_displacements_percent_of_harmonic": 9, "four_phonon_percent_of_heat_carrying_phonons_scattering": 15, "tunnelling_percent_of_conductivity": 0}, "ground_state": {"method": "r²SCAN", "program": "dft", "energy_above_hull_meV_per_atom": 24, "magnetic_order": "none"}, "notes_on_the_results": {"notes": ["Its phonons live so long that scattering by electrons, which is left out, may well dominate. So the conductivity may be several times too high, and fall too fast with temperature.", "The conductivity would be 27% higher without four-phonon scattering, and 20% lower in the relaxation-time approximation.", "Our own correction for the longest sound waves, which phono3py's mesh samples poorly, gives 2% of the conductivity.", "A separate calculation of its harmonic spectrum, by frozen waves, found no imaginary mode at its own wavevectors.", "The remaining notes are on the crystal's structure and ground state.", "The crystal lies 24 meV per atom above another structure of this formula, one from Alexandria in space group Immm."]}, "run_times": {"this_property": ["Drawing of randomly displaced supercells: 1 s on 4 vCPUs (AMD EPYC).", "r²SCAN single point, 72 runs: from 7 s (24 atoms, 36 k-points) to 55 s (32 atoms, 96 k-points) on 16 vCPUs (AMD EPYC), summing to 23 min.", "r²SCAN single point, 4 runs (16 atoms): from 22 s (54 k-points) to 29 s (4×4×4 k-mesh) on 4 vCPUs, summing to 1.7 min.", "phono3py and FourPhonon, phonon Boltzmann transport with three-phonon scattering and randomly sampled four-phonon processes, after a fit of force constants to given forces (4 atoms, 3,375 three-phonon q-points): 89 s on 16 vCPUs (Intel Xeon).", "Together these used 6.5 vCPU-hours."]}}